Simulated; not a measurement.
{"formula": "SrGaF5", "space_group": "P2_12_12_1", "property": "electric field gradients and quadrupole couplings", "method": {"name": "r²SCAN", "program": "dft", "known_error": "In our tests on 74 crystals, 83 quadrupole couplings of various elements lay typically 10% from the measured ones, and within 25% four times in five, though small ones can be far off."}, "notes": ["The gradients are for atoms at rest. Vzz is the tensor's principal value of largest size. A coupling is the size of eQVzz/h, for the isotope's tabulated quadrupole moment Q (Stone, IAEA, INDC(NDS)-0833, 2021). A site's number counts its element's sites in the structure's order.", "The remaining notes are on the crystal's structure and ground state.", "The gap of a halide in r²SCAN is typically 25 to 35% too narrow, by our tests."], "caution": "Some of these results are doubtful; see the notes after them.", "values": {"sites": {"Sr": {"Vzz_1e21_V_per_m2": 2.77, "asymmetry": 0.88, "isotope": "87Sr", "quadrupole_coupling_size_MHz": 20.4, "highest_NQR_line_MHz": 3.18}, "Ga": {"Vzz_1e21_V_per_m2": -5.06, "asymmetry": 0.21, "Vzz_axis": "towards a neighbouring F", "isotope": "69Ga", "quadrupole_coupling_size_MHz": 20.9, "highest_NQR_line_MHz": 10.5}, "F1": {"Vzz_1e21_V_per_m2": 8.83, "asymmetry": 0.56}, "F2": {"Vzz_1e21_V_per_m2": 11.0, "asymmetry": 0.36}, "F3": {"Vzz_1e21_V_per_m2": 6.26, "asymmetry": 0.2}, "F4": {"Vzz_1e21_V_per_m2": 8.26, "asymmetry": 0.49}, "F5": {"Vzz_1e21_V_per_m2": 9.29, "asymmetry": 0.22}}}, "structure": {"cell": {"a": 4.999, "b": 5.457, "c": 13.466}, "sites": [["Sr", "4a", 0.2445, 0.1486, 0.1571], ["Ga", "4a", 0.1881, 0.1407, 0.4101], ["F", "4a", 0.0363, 0.8708, 0.4707], ["F", "4a", 0.061, 0.8555, 0.018], ["F", "4a", 0.0707, 0.64, 0.1921], ["F", "4a", 0.099, 0.0503, 0.8263], ["F", "4a", 0.1705, 0.5786, 0.8547]], "relaxed_in": "r²SCAN", "starting_structure": "a guess, made by putting other elements into another crystal's structure, and relaxing or resizing it with learned potentials"}, "ground_state": {"method": "r²SCAN", "program": "dft", "energy_above_hull_meV_per_atom": 16, "magnetic_order": "none"}, "notes_on_the_results": {"notes": ["By Löwdin's projections, Ga's p orbital along the axis of Vzz holds 0.38 electrons, and the two across it 0.37 each on average. These counts move charge from anions to cations, so they compare only between sites with like neighbours, and to about 0.03 electron. In our tests an imbalance of under 0.2 electron followed the gradient poorly.", "Where the asymmetry is near 1, Vzz's sign and axis say little.", "The remaining notes are on the crystal's structure and ground state.", "The crystal lies 16 meV per atom above another structure of this formula, one built by analogy with a form of SrAlF₅, in space group P2_1/c."]}, "run_times": {"this_property": ["r²SCAN single point with electric field gradients (28 atoms, 100 k-points): 15 s on 16 vCPUs (Intel Xeon).", "r²SCAN single point (28 atoms, 100 k-points): 18 s on 16 vCPUs (AMD EPYC).", "Together these used 8.8 vCPU-minutes."]}}